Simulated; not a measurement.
{"material": "amorphous SiO₂/largely crystalline HfO₂ with an oxide layer of 75% Ge and 25% B", "family": "dipole layers between amorphous silica and largely crystalline hafnia", "design": {"dopant": "Ge", "codopant": "B", "share": 25}, "added_cations_1e14_per_cm2": {"B": 1.81, "Ge": 5.44}, "method": "Learned potentials made this structure. NEP89 quenched the two films, and PET-MAD relaxed them, and then, with every mass set to 25 u, melted the middle of the stack at 5000 K, held it at 3200 K for 4.5 ps, cooled it to 1400 K in 9 ps and then to 100 K, and relaxed it. r²SCAN at 500 eV (PAW, Γ point, dipole correction) then relaxed it for up to 12 steps, towards 0.12 eV/Å. Atoms tagged 0 stayed where the potentials put them, and those tagged 2 moved as one body. The undoped stacks' and crystalline oxides' values were calculated beforehand in the DFT code, with the same PAW files. A threshold shift is the vacuum step of a blank, which is the same stack with a layer of HfO₂, less this stack's.", "check_against_measurements": "This method missed its check: for six elements, differences between mean shifts were 0.32 V off, where 0.25 was allowed and predicting no change gives 0.44. That supports a large change's direction, and not its size. The other quantities are unchecked. No measured shift was compared for B. No measured shift was compared for Ge.", "limits": "There is no silicon channel, gate metal or fixed charge, and the layer was put at the interface by hand. The potentials have no explicit long-range electrostatics. PET-MAD's energies favour large dipoles more than r²SCAN's do, so it probably exaggerates differences between layers. The slab's free faces can set its gap. The melt's height is fixed by an assumed volume for each oxide, which the added thickness mostly repeats.", "note": "This is one small glass. Its step scatters from glass to glass by 0.6 to 1.2 V, depending on the layer, so only the mean of many is a prediction. A state's shares are as the DFT code divides it among the atoms, and another division would give other shares.", "zero_of_the_shifts": "The blank only adds HfO₂ to HfO₂, which should shift nothing, yet its vacuum step lies 0.26 ± 0.05 V from that of the stack with no layer, for an unknown cause. So the zero of these shifts is unsure by about that much, and those from the blank were mostly more negative than the measured ones. This layer's mean shift is negative from the blank and positive from the stack with no layer, so the calculation doesn't show which way it moves a threshold.", "threshold_shift_of_all_cells_V": {"mean": -0.161, "standard_error": 0.087, "cells": 124, "mean_from_the_stack_with_no_layer": 0.099}, "r2SCAN": {"vacuum_step_hafnia_less_silica_eV": -1.081, "slab_gap_eV": 3.918, "highest_filled_state_shares": {"O": 0.95, "Si": 0.0, "Hf": 0.05, "B": 0.0, "Ge": 0.0}, "lowest_empty_state_shares": {"O": 0.52, "Si": 0.02, "Hf": 0.28, "B": 0.01, "Ge": 0.18}, "threshold_shift_V": -0.596, "largest_force_left_eV_per_angstrom": 0.101, "dopants": {"B": {"effective_coordination_number": 2.97, "oxygen_bond_angstrom": 1.375, "share_of_its_oxygens_on_Si": 0.0, "share_of_its_oxygens_on_Hf": 0.83}, "Ge": {"effective_coordination_number": 3.94, "oxygen_bond_angstrom": 1.753, "share_of_its_oxygens_on_Si": 0.39, "share_of_its_oxygens_on_Hf": 0.52}}, "Si_O_Si_bridges": 42, "oxygens_on_one_Si": 12, "O_O_bonds": 0}, "structure_from_the_learned_potentials": {"cell_angstrom": [10.5, 10.5, 29.0], "elements": "O O O O Si O O Si Si Si O O Si O O O O Si Si O O O O O Si Si O Si O O O O O Si Si Si O Si Si Si Si O O O O O O Si O O O O O O O O O O Si Si Si O O Si O O Si O O O Si O O O Hf O O Hf O O O Hf O O Hf O Hf Hf O O O O Hf Hf Hf O O O Hf Hf O O O O O O O Hf Hf Hf Hf O O Hf Hf O O O O Hf O O Hf Hf O Hf O Hf O O O Hf O O O O O O Hf O O O O O O O B O O O O Ge O O O O Ge O O O Ge Ge B O O Ge Ge", "tags": "01001011111001110110111010011010100000000111001001101010000100000110111021211212122221222112111221122222221111111222111112112112121212122222121111111111111111111111111", "positions_angstrom": [[6.782, 2.084, 7.418], [0.368, 8.796, 13.179], [2.41, 1.189, 8.216], [6.141, 0.869, 5.179], [9.689, 5.304, 13.992], [6.708, 7.78, 6.447], [5.934, 7.517, 11.822], [10.391, 2.098, 10.769], [0.049, 5.105, 9.728], [6.906, 8.837, 11.755], [2.017, 3.064, 15.672], [4.824, 8.987, 5.299], [7.979, 6.825, 6.865], [3.728, 0.404, 10.515], [4.639, 6.182, 9.812], [7.963, 8.52, 10.543], [10.348, 5.186, 8.1], [2.369, 0.496, 9.676], [8.361, 7.151, 9.745], [9.706, 1.882, 7.821], [1.361, 1.446, 10.533], [0.707, 5.009, 13.484], [9.674, 6.372, 10.275], [5.014, 4.557, 7.615], [5.175, 0.88, 11.006], [10.426, 5.354, 6.485], [1.465, 5.712, 6.033], [9.017, 2.478, 13.492], [2.018, 9.439, 9.323], [2.702, 5.34, 8.311], [10.147, 3.577, 10.137], [10.083, 3.88, 5.928], [10.064, 2.144, 12.321], [9.359, 0.531, 8.655], [7.016, 2.098, 5.805], [4.957, 0.007, 5.907], [5.346, 5.989, 5.357], [6.513, 0.741, 8.275], [1.21, 9.049, 7.939], [5.143, 7.518, 5.967], [9.977, 2.309, 6.274], [7.179, 6.078, 10.013], [7.312, 3.27, 15.682], [8.766, 4.084, 13.502], [9.336, 6.486, 5.99], [7.905, 10.429, 8.294], [3.167, 4.218, 12.456], [2.366, 6.455, 7.184], [0.948, 1.643, 5.939], [5.948, 10.145, 11.724], [6.071, 1.254, 9.727], [7.331, 5.355, 7.054], [1.706, 7.827, 15.298], [8.602, 1.874, 5.465], [4.048, 3.661, 9.974], [1.222, 7.476, 7.729], [6.362, 3.542, 5.405], [3.753, 7.246, 6.83], [2.174, 0.802, 6.619], [5.844, 6.169, 10.91], [5.979, 4.816, 6.335], [10.334, 9.829, 8.214], [5.356, 10.391, 7.504], [4.13, 4.898, 8.932], [1.809, 9.721, 6.591], [1.433, 5.34, 10.59], [4.439, 3.712, 11.57], [3.577, 0.885, 5.799], [9.359, 0.994, 10.182], [5.627, 4.814, 11.784], [1.827, 8.214, 13.681], [8.545, 7.534, 8.185], [7.67, 5.538, 21.995], [9.861, 0.064, 16.795], [2.418, 6.657, 22.292], [3.95, 9.184, 17.04], [2.205, 3.966, 19.951], [9.42, 1.405, 22.293], [0.31, 4.817, 18.258], [7.668, 8.064, 21.803], [7.268, 2.499, 18.227], [4.168, 4.073, 23.392], [4.16, 2.817, 21.809], [5.919, 8.03, 23.754], [2.418, 1.408, 22.293], [2.689, 9.068, 19.276], [5.92, 6.656, 22.286], [4.168, 9.322, 23.39], [2.421, 5.223, 23.821], [9.744, 2.802, 17.414], [2.37, 7.049, 12.691], [0.665, 8.063, 21.805], [9.565, 6.3, 17.435], [0.562, 1.71, 16.268], [4.034, 2.951, 19.676], [5.922, 5.222, 23.815], [0.666, 2.814, 21.81], [5.986, 7.035, 20.014], [6.519, 1.642, 15.078], [5.92, 1.406, 22.291], [9.419, 2.778, 23.763], [2.416, 8.03, 23.761], [5.918, 10.47, 23.818], [2.42, 10.472, 23.819], [4.168, 0.291, 21.999], [7.668, 2.814, 21.807], [2.431, 6.701, 20.059], [6.313, 0.676, 18.532], [7.584, 8.171, 19.687], [0.309, 3.112, 19.584], [2.138, 5.416, 18.539], [9.646, 5.529, 15.614], [5.556, 6.832, 17.207], [0.668, 9.319, 23.39], [7.669, 9.318, 23.388], [9.42, 10.468, 23.82], [3.352, 6.506, 17.37], [4.491, 5.094, 15.763], [9.215, 4.097, 20.154], [4.454, 7.83, 18.713], [9.095, 6.61, 13.223], [7.669, 0.289, 22.001], [0.868, 8.161, 19.709], [7.308, 3.619, 19.942], [9.418, 8.027, 23.758], [2.682, 0.369, 18.417], [1.25, 1.785, 18.217], [7.67, 4.072, 23.388], [4.435, 1.349, 18.174], [9.418, 5.221, 23.817], [5.836, 9.299, 18.959], [0.669, 4.07, 23.394], [2.722, 1.366, 20.194], [5.918, 2.781, 23.759], [2.976, 9.387, 13.96], [0.669, 0.287, 22.0], [0.671, 5.536, 22.001], [2.418, 2.781, 23.765], [9.421, 6.655, 22.288], [4.16, 8.066, 21.805], [9.541, 1.448, 20.103], [4.168, 5.54, 22.0], [9.381, 7.194, 20.014], [0.776, 7.228, 17.964], [10.497, 9.897, 19.371], [8.345, 8.095, 17.722], [4.542, 6.101, 16.716], [8.14, 10.244, 19.273], [9.76, 1.982, 14.812], [8.954, 8.345, 15.352], [7.078, 0.138, 16.46], [2.778, 9.207, 15.759], [5.979, 1.735, 20.208], [2.0, 0.166, 16.376], [4.711, 2.302, 15.377], [3.476, 3.844, 17.833], [8.226, 3.519, 17.106], [4.959, 2.209, 11.95], [7.555, 1.74, 13.419], [7.862, 9.13, 13.038], [3.639, 3.534, 16.068], [1.886, 5.407, 12.275], [9.434, 0.209, 19.529], [8.009, 5.037, 17.95], [5.496, 4.326, 19.839], [9.254, 8.283, 13.646], [8.57, 9.507, 16.606]]}, "structure_after_r2SCAN": {"cell_angstrom": [10.5, 10.5, 29.0], "elements": "O O O O Si O O Si Si Si O O Si O O O O Si Si O O O O O Si Si O Si O O O O O Si Si Si O Si Si Si Si O O O O O O Si O O O O O O O O O O Si Si Si O O Si O O Si O O O Si O O O Hf O O Hf O O O Hf O O Hf O Hf Hf O O O O Hf Hf Hf O O O Hf Hf O O O O O O O Hf Hf Hf Hf O O Hf Hf O O O O Hf O O Hf Hf O Hf O Hf O O O Hf O O O O O O Hf O O O O O O O B O O O O Ge O O O O Ge O O O Ge Ge B O O Ge Ge", "tags": "01001011111001110110111010011010100000000111001001101010000100000110111021211212122221222112111221122222221111111222111112112112121212122222121111111111111111111111111", "positions_angstrom": [[6.782, 2.084, 7.418], [0.387, 8.572, 13.358], [2.41, 1.189, 8.216], [6.141, 0.869, 5.179], [9.77, 5.096, 14.169], [6.708, 7.78, 6.447], [5.951, 7.473, 11.822], [10.409, 2.062, 10.805], [0.052, 5.072, 9.74], [6.943, 8.774, 11.774], [2.134, 2.721, 15.906], [4.824, 8.987, 5.299], [7.979, 6.825, 6.865], [3.761, 0.375, 10.508], [4.645, 6.173, 9.81], [7.976, 8.489, 10.538], [10.348, 5.186, 8.1], [2.392, 0.483, 9.679], [8.365, 7.123, 9.74], [9.706, 1.882, 7.821], [1.384, 1.423, 10.543], [0.759, 4.841, 13.553], [9.674, 6.343, 10.278], [5.014, 4.557, 7.615], [5.213, 0.83, 11.019], [10.426, 5.354, 6.485], [1.465, 5.712, 6.033], [9.139, 2.232, 13.644], [2.034, 9.432, 9.31], [2.702, 5.34, 8.311], [10.154, 3.547, 10.175], [10.083, 3.88, 5.928], [10.088, 2.048, 12.358], [9.359, 0.531, 8.655], [7.016, 2.098, 5.805], [4.957, 0.007, 5.907], [5.346, 5.989, 5.357], [6.513, 0.741, 8.275], [1.21, 9.049, 7.939], [5.143, 7.518, 5.967], [9.977, 2.309, 6.274], [7.183, 6.049, 10.0], [7.431, 2.874, 15.867], [8.866, 3.828, 13.781], [9.336, 6.486, 5.99], [7.905, 10.429, 8.294], [3.171, 4.101, 12.43], [2.366, 6.455, 7.184], [0.948, 1.643, 5.939], [6.005, 10.103, 11.74], [6.091, 1.226, 9.735], [7.331, 5.355, 7.054], [1.752, 7.511, 15.428], [8.602, 1.874, 5.465], [4.069, 3.642, 9.954], [1.222, 7.476, 7.729], [6.362, 3.542, 5.405], [3.753, 7.246, 6.83], [2.174, 0.802, 6.619], [5.852, 6.136, 10.904], [5.979, 4.816, 6.335], [10.334, 9.829, 8.214], [5.356, 10.391, 7.504], [4.13, 4.898, 8.932], [1.809, 9.721, 6.591], [1.429, 5.304, 10.618], [4.461, 3.657, 11.552], [3.577, 0.885, 5.799], [9.376, 0.976, 10.184], [5.627, 4.78, 11.77], [1.854, 7.987, 13.832], [8.545, 7.534, 8.185], [7.755, 5.073, 22.201], [9.904, -0.253, 17.01], [2.503, 6.192, 22.498], [3.997, 8.814, 17.222], [2.325, 3.557, 20.176], [9.505, 0.941, 22.499], [0.43, 4.411, 18.483], [7.753, 7.599, 22.009], [7.352, 2.087, 18.423], [4.253, 3.608, 23.598], [4.245, 2.352, 22.014], [6.003, 7.565, 23.96], [2.503, 0.943, 22.499], [2.781, 8.668, 19.485], [6.005, 6.191, 22.492], [4.252, 8.858, 23.596], [2.506, 4.758, 24.027], [9.836, 2.452, 17.56], [2.404, 6.896, 12.768], [0.75, 7.599, 22.011], [9.69, 5.904, 17.673], [0.648, 1.366, 16.444], [4.14, 2.524, 19.895], [6.006, 4.757, 24.021], [0.751, 2.349, 22.016], [6.072, 6.632, 20.205], [6.629, 1.282, 15.221], [6.004, 0.941, 22.497], [9.504, 2.314, 23.969], [2.501, 7.565, 23.967], [6.003, 10.005, 24.024], [2.504, 10.007, 24.025], [4.253, -0.174, 22.205], [7.753, 2.349, 22.013], [2.519, 6.289, 20.286], [6.379, 0.263, 18.706], [7.679, 7.759, 19.877], [0.429, 2.696, 19.814], [2.252, 5.003, 18.765], [9.81, 5.33, 15.786], [5.65, 6.484, 17.406], [0.753, 8.854, 23.596], [7.754, 8.853, 23.594], [9.504, 10.004, 24.026], [3.446, 6.106, 17.588], [4.599, 4.728, 15.972], [9.322, 3.676, 20.368], [4.544, 7.436, 18.924], [9.114, 6.37, 13.387], [7.754, -0.176, 22.207], [0.971, 7.758, 19.922], [7.422, 3.165, 20.166], [9.503, 7.562, 23.964], [2.738, -0.03, 18.612], [1.339, 1.42, 18.411], [7.755, 3.607, 23.594], [4.502, 0.938, 18.386], [9.502, 4.756, 24.023], [5.94, 8.878, 19.119], [0.754, 3.606, 23.6], [2.793, 0.944, 20.399], [6.002, 2.316, 23.965], [3.008, 9.142, 14.155], [0.754, -0.178, 22.206], [0.756, 5.071, 22.207], [2.502, 2.316, 23.971], [9.506, 6.19, 22.494], [4.245, 7.601, 22.011], [9.619, 1.034, 20.296], [4.253, 5.075, 22.206], [9.468, 6.769, 20.182], [0.898, 6.834, 18.183], [10.593, 9.491, 19.559], [8.478, 7.717, 17.888], [4.644, 5.729, 16.926], [8.226, 9.828, 19.463], [9.974, 1.643, 14.875], [8.867, 8.146, 15.424], [7.137, -0.202, 16.645], [2.83, 8.861, 15.938], [6.078, 1.273, 20.409], [2.04, -0.204, 16.582], [4.828, 1.937, 15.576], [3.639, 3.46, 18.056], [8.294, 3.125, 17.317], [5.006, 2.168, 11.941], [7.688, 1.463, 13.582], [7.912, 8.942, 13.064], [3.765, 3.169, 16.284], [1.885, 5.285, 12.309], [9.52, -0.201, 19.707], [8.112, 4.65, 18.143], [5.619, 3.876, 20.119], [9.252, 8.059, 13.749], [8.632, 9.166, 16.798]]}, "run_times": ["melt and quench of 2 cells with the learned potential PET-MAD, 64 runs (167 atoms): 2,628 to 5,734 s each on 4 vCPUs (AMD EPYC, Intel Xeon).", "r²SCAN relaxation, 127 runs (167 atoms): 89 to 947 s each on 16 vCPUs (AMD EPYC, Intel Xeon).", "HSE06 single point, 4 runs (167 atoms): 550 to 1,149 s each on 16 vCPUs (AMD EPYC, Intel Xeon)."]}